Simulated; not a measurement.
{"formula": "GaVBr4", "space_group": "C2/m", "property": "refractive index and optical absorption", "method": {"name": "r²SCAN+U+rVV10 by independent particles, moved to HSE06's gap, without excitons, local fields, phonons or spin–orbit coupling", "program": "dft", "known_error": "We have no test on magnets, and in our tests on 54 other crystals with direct gaps over 1.2 eV, it missed the refractive index measured below the gap by 3% on average."}, "notes": ["In a magnet one shift for all transitions is crude, and those within an ion's own shell, which colour many such crystals, are missing.", "HSE06 can hold up moments and open a false gap in a compound that is really a metal, as many with one d electron or a mixed valence are.", "The onsets share the error of HSE06's gap. In our tests on 44 magnetic insulators of 3d metals, HSE06 missed the measured gap, mostly an edge of absorption, by 0.7 eV on average, and was usually too wide.", "The remaining notes are on the crystal's structure and ground state.", "In our tests on five chlorides and bromides, the gap in r²SCAN with a U was up to 1.5 eV too narrow.", "r²SCAN+U+rVV10 can choose the wrong magnetic order, or give one to a crystal that really has none."], "structure": {"cell": {"a": 13.614, "b": 7.621, "c": 13.787, "beta": 107.16}, "sites": [["Ga", "2a", 0, 0, 0], ["Ga", "2d", 0, 0.5, 0.5], ["Ga", "4i", 0.2443, 0, 0.2495], ["V", "8j", 0.0089, 0.2489, 0.2654], ["Br", "4i", 0.1088, 0, 0.8382], ["Br", "4i", 0.1237, 0, 0.3757], ["Br", "4i", 0.3805, 0, 0.6151], ["Br", "4i", 0.3968, 0, 0.1532], ["Br", "8j", 0.1062, 0.2593, 0.6109], ["Br", "8j", 0.1346, 0.2592, 0.154]], "relaxed_in": "r²SCAN+U+rVV10 (U = 1 eV on V)", "starting_structure": "a calculated one from the Alexandria database"}, "values": {"refractive_index_at_long_wavelengths": 2.21, "electronic_permittivity": 4.89, "refractive_index_at_589_nm": 2.51, "refractive_index_at_589_nm_by_polarisation": {"at 41° from c": 2.29, "along b": 2.46, "at 24° from a": 2.8}, "birefringence_at_long_wavelengths": 0.123, "birefringence_at_589_nm": 0.503, "abbe_number": null, "onset_of_direct_absorption_at_1_per_μm_eV": 1.14, "onset_above_band_gap_eV": 0.48, "onset_of_direct_absorption_at_10_per_μm_eV": 2.01, "direct_absorption_at_589_nm_per_μm": 13, "efficiency_of_an_ideal_solar_cell_0.5_μm_thick_by_direct_absorption_percent": 13.0}, "ground_state": {"method": "r²SCAN+U+rVV10", "program": "dft", "energy_above_hull_meV_per_atom": 97, "magnetic_order": "antiferromagnetic"}, "notes_on_the_results": {"notes": ["Every transition is moved up by 0.46 eV, which makes the least direct gap 1.05 eV, as in HSE06. The band gap in HSE06 is 0.66 eV, and without phonons nothing is absorbed between the two.", "The transition across r²SCAN+U+rVV10's least direct gap is weak: its Kane energy 2|p|²/m is 0.03 eV, as a mean over polarisations. The first transition at that point whose mean Kane energy is 1 eV or more lies 0.95 eV higher.", "Some polarisation reaches 1 per μm at 1.07 eV, and at 2.07 eV all of them do, a spread of 1.00 eV. The first polarisation lies nearly perpendicular to the bc plane and the last nearly perpendicular to the ab plane, 76° apart. In between, the strongest absorption falls back to 1.5 per μm, at 1.90 eV.", "Up to 8 eV, the mean ε₂, smoothed by 0.1 eV, has peaks of 0.85 at 1.4 eV, 3.2 at 2.2 eV, 0.35 at 3.2 eV and 6.2 at 7.1 eV.", "Light of 589 nm lies above the direct gap, so the index there is the real part of a complex one, which we haven't tested and which can change fast with the wavelength. The mean index doesn't rise from 656 nm to 486, where it is 2.46 and 1.89, so it has no Abbe number.", "Sunlight (AM1.5G) offers 61.1 mA/cm² above the band gap of 0.66 eV, of which a film 500 nm thick on a mirror, with no reflection at its front, absorbs 37.8 by direct transitions. With only the radiative loss of a perfect absorber with that gap, a film's efficiency would be 13.0%. With so indirect a gap a real film also absorbs with a phonon's help, as silicon does, and could be far more efficient.", "The remaining notes are on the crystal's structure and ground state.", "The crystal's relaxation began in space group Imma with 12 atoms in the primitive cell, and didn't keep that symmetry.", "Against the structure on which the magnetic orders were first compared, the lowest one's relaxation shifts atoms by up to 0.33 Å."]}, "run_times": {"this_property": ["HSE06 single point with band energies, 2 runs (48 atoms, 9 k-points, bands at 1 k-point, spin-polarised): 96 to 98 s each on 32 vCPUs (Intel Xeon).", "PBEsol+U single point, 2 runs (48 atoms, 4 k-points, spin-polarised): 26 to 31 s each on 4 vCPUs (Intel Xeon).", "PBEsol+U search for the lowest filling of the orbitals (48 atoms, 4 k-points, spin-polarised, light settings): 3.0 min on 4 vCPUs (Intel Xeon).", "r²SCAN+U+rVV10 single point with independent-particle optics (48 atoms, 36 k-points, 18-point k-mesh for the optics, 496 bands, k·p interpolation between the k-points, spin-polarised): 5.7 min on 16 vCPUs (AMD EPYC).", "r²SCAN+U+rVV10 single point with independent-particle optics (48 atoms, 36 k-points, 1 k-point for the optics, 114 empty bands, spin-polarised): 8.0 min on 16 vCPUs (Intel Xeon).", "Together these used 5.7 vCPU-hours."]}}